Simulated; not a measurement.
{"formula": "SrAuAl", "space_group": "P6_3/mmc", "property": "electric field gradients and quadrupole couplings", "method": {"name": "r²SCAN", "program": "dft", "known_error": "These runs use's own PAW data, which differ from the ground state's."}, "notes": ["The gradients are for atoms at rest. Vzz is the tensor's principal value of largest size. A coupling is the size of eQVzz/h, for the isotope's tabulated quadrupole moment Q (Stone, IAEA, INDC(NDS)-0833, 2021).", "Spin–orbit coupling is left out, which can move the gradients at and beside Au. In our tests it moved some heavy elements' by next to nothing, and Bi's in Bi₂Se₃ by over half."], "caution": "Some of these results are doubtful; see the notes after them.", "structure": {"cell": {"a": 4.476, "c": 9.007}, "sites": [["Sr", "2a", 0, 0, 0], ["Au", "2c", "1/3", "2/3", 0.25], ["Al", "2d", "1/3", "2/3", 0.75]], "relaxed_in": "r²SCAN", "starting_structure": "a calculated one from the Alexandria database"}, "values": {"sites": {"Sr": {"Vzz_1e21_V_per_m2": -2.95, "asymmetry": 0.0, "isotope": "87Sr", "quadrupole_coupling_size_MHz": 21.7, "highest_NQR_line_MHz": 3.62}, "Au": {"Vzz_1e21_V_per_m2": 27.2, "asymmetry": 0.0, "Vzz_axis": "along c", "isotope": "197Au", "quadrupole_coupling_size_MHz": 360, "highest_NQR_line_MHz": 180}, "Al": {"Vzz_1e21_V_per_m2": 3.7, "asymmetry": 0.0, "isotope": "27Al", "quadrupole_coupling_size_MHz": 13.1, "highest_NQR_line_MHz": 3.94}}}, "ground_state": {"method": "r²SCAN", "program": "dft", "energy_above_hull_meV_per_atom": 61, "magnetic_order": "none"}, "notes_on_the_results": {"notes": ["By Löwdin's projections in the DFT code, Au's d orbitals hold 9.60 electrons, and dxy + dx²−y² − (dxz + dyz)/2 − dz² is −0.06, with z along the axis of Vzz. These counts move charge from anions to cations, so they compare only between sites with like neighbours, and to about 0.03 electron. A positive imbalance makes Vzz more positive, but uneven p orbitals, which aren't counted, often outweigh it.", "The gradient at Au is less sure than the known error says. Those of linear gold(I) were 11 to 38% too small, and those of square-planar gold(III) up to 1.9 mm/s off, most of all where the measured one is near zero.", "At Sr and Al, a coarser mesh of k-points may change the gradient by up to a quarter, or by 0.04 × 10²¹ V/m² where it is small.", "The remaining notes are on the crystal's structure and ground state.", "The crystal lies 61 meV per atom above another structure of this formula, one from Alexandria in space group P2_13."]}, "run_times": {"this_property": ["r²SCAN single point with electric field gradients (6 atoms, 2,916 k-points): 37 s on 4 vCPUs (Intel Xeon).", "r²SCAN single point with electric field gradients on a coarser k-mesh as a check (6 atoms, 1,372 k-points): 12 s on 4 vCPUs (Intel Xeon).", "r²SCAN single point (6 atoms, 726 k-points): 13 s on 4 vCPUs (Intel Xeon).", "Together these used 4.1 vCPU-minutes."]}}